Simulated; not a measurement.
{"formula": "NiTiF6", "space_group": "R-3", "property": "phonon spectrum", "method": {"name": "harmonic phonons by finite displacements in r²SCAN+U", "program": "The DFT code for the forces and phonopy 4.13 for the interpolation, with our own scripts for the force constants and sums", "known_error": "In our tests of r²SCAN on magnetic insulators, mostly with a U, the highest optical frequency at Γ, without any longitudinal shift, was typically 1% from the measured one and at worst 35% (17 crystals), and the entropy, which lacks the spins' part, up to 22% too low (4)."}, "notes": ["The force constants are from frozen waves at 8 distinct wavevectors, on a superlattice that is at least 10 Å across.", "Its magnetic state has less symmetry than its space group, as has any distortion that comes with it, which can split modes, and where it makes two kinds of one named point, the softer is listed.", "The LO–TO splitting is from Born charges and ε∞ found by perturbation theory with PBEsol+U, on the crystal as relaxed in PBEsol+U, with a U of 6.2 eV on Ni, so the longitudinal modes and the highest frequency are less sure than the rest.", "The optical frequencies at Γ are without the shift of the longitudinal modes.", "The sums over the modes are given whether or not the crystal survives to each temperature, and leave out anharmonicity, thermal expansion and the spins' part.", "An instability between the calculated wavevectors could be missed, as could a weak one to a uniform strain.", "The Debye temperature is that of a Debye spectrum with the same mean frequency, and can lie far from the usual one, which rests on the sound waves.", "The dispersion's lines are in the reciprocal axes of the conventional cell, and run from Γ up to the wave that doubles the primitive cell. A point with * is interpolated, which is least sure for the lowest branches, and can make a real mode imaginary. At ζ = 0 the longitudinal modes have their shift for that direction. The moments make some equivalent directions unlike. Each line is only one of those, and its indices don't say which.", "Wavevectors q are in the reciprocal axes of the conventional cell.", "The remaining notes are on the crystal's structure and ground state.", "In our tests on five chlorides and bromides, the gap in r²SCAN with a U was up to 1.5 eV too narrow. We have tested no fluoride, whose gap may be several eV too narrow.", "r²SCAN+U can choose the wrong magnetic order, or give one to a crystal that really has none."], "values": {"has_imaginary_modes": false, "highest_frequency_cm-1": 726, "optical_frequencies_at_gamma_cm-1": [114, 114, 173, 173, 191, 194, 225, 226, 239, 288, 306, 306, 356, 359, 359, 484, 484, 543, 543, 547, 655], "highest_longitudinal_frequency_at_gamma_cm-1": 726, "frequencies_at_zone_boundary_cm-1": {"q = (0, 1/2, 1)": [76, 78, 125, 125, 150, 159, 169, 181, 189, 209, 229, 251, 252, 275, 309, 363, 374, 390, 484, 556, 558, 588, 589, 637], "q = (1/2, 0, 1/2)": [98, 105, 119, 122, 144, 151, 177, 198, 204, 230, 236, 270, 289, 297, 317, 320, 343, 348, 506, 508, 529, 536, 650, 706], "q = (0, 0, 3/2)": [113, 113, 117, 117, 147, 153, 199, 199, 218, 218, 225, 245, 312, 312, 319, 319, 325, 338, 507, 507, 528, 528, 651, 723]}, "dispersion_cm-1": {"(ζ, 0, 0)": {"ζ = 0": [0, 0, 0, 114, 114, 173, 176, 191, 194, 226, 239, 256, 288, 306, 306, 356, 359, 373, 484, 484, 543, 547, 655, 717], "ζ = 3/8*": [77, 87, 109, 121, 138, 160, 170, 188, 212, 216, 241, 261, 278, 303, 309, 325, 357, 364, 496, 508, 538, 545, 651, 697], "ζ = 3/4*": [83, 102, 116, 132, 144, 164, 168, 198, 210, 214, 235, 249, 283, 303, 316, 324, 339, 374, 497, 505, 530, 564, 646, 691], "ζ = 9/8*": [82, 95, 116, 125, 133, 169, 182, 190, 208, 221, 226, 255, 290, 303, 312, 327, 351, 356, 493, 508, 536, 543, 650, 710], "ζ = 3/2": [76, 78, 125, 125, 150, 159, 169, 181, 189, 209, 229, 251, 252, 275, 309, 363, 374, 390, 484, 556, 558, 588, 589, 637]}, "(ζ, ζ, 0)": {"ζ = 0": [0, 0, 0, 114, 114, 173, 176, 191, 194, 226, 239, 256, 288, 306, 306, 356, 359, 373, 484, 484, 543, 547, 655, 717], "ζ = 1/6*": [53, 79, 86, 120, 127, 165, 174, 192, 197, 222, 244, 263, 281, 299, 317, 334, 340, 374, 492, 502, 533, 553, 654, 702], "ζ = 1/4*": [80, 106, 111, 129, 135, 157, 173, 184, 197, 228, 244, 260, 274, 300, 310, 322, 345, 378, 499, 506, 531, 563, 648, 684], "ζ = 1/3*": [100, 107, 116, 131, 148, 152, 165, 180, 200, 217, 243, 249, 270, 290, 304, 332, 363, 381, 496, 514, 541, 573, 641, 656], "ζ = 1/2": [76, 78, 125, 125, 150, 159, 169, 181, 189, 209, 229, 251, 252, 275, 309, 363, 374, 390, 484, 556, 558, 588, 589, 637]}, "(0, 0, ζ)": {"ζ = 0": [0, 0, 0, 114, 114, 173, 173, 194, 197, 225, 226, 279, 288, 306, 306, 359, 359, 360, 484, 484, 543, 543, 655, 726], "ζ = 3/8*": [37, 37, 49, 117, 117, 175, 175, 188, 201, 226, 226, 277, 291, 306, 306, 354, 354, 358, 487, 487, 541, 541, 655, 725], "ζ = 3/4*": [70, 70, 92, 123, 123, 180, 180, 180, 206, 226, 226, 269, 301, 305, 305, 342, 342, 353, 494, 494, 538, 538, 653, 724], "ζ = 9/8*": [96, 96, 125, 125, 126, 168, 190, 190, 215, 223, 223, 255, 307, 307, 315, 328, 328, 345, 502, 502, 532, 532, 652, 723], "ζ = 3/2": [113, 113, 117, 117, 147, 153, 199, 199, 218, 218, 225, 245, 312, 312, 319, 319, 325, 338, 507, 507, 528, 528, 651, 723]}}, "density_of_states": {"bin_width_cm-1": 40, "percent_of_modes": [0, 2, 9, 12, 11, 10, 8, 9, 7, 6, 0, 0, 8, 7, 2, 1, 5, 2, 0]}, "mean_frequency_cm-1": 306, "mean_frequency_by_element_cm-1": {"Ni": 231, "Ti": 369, "F": 309}, "debye_temperature_of_the_mean_frequency_K": 588, "widest_gap_cm-1": 94, "branch_groups": [{"branches": 18, "range_cm-1": [0, 390], "kinetic_energy_percent": {"F": 74, "Ni": 16, "Ti": 10}}, {"branches": 6, "range_cm-1": [484, 726], "kinetic_energy_percent": {"F": 79, "Ti": 20}}], "zero_point_energy_meV_per_atom": 57.0, "vibrational_free_energy_meV_per_atom": {"50 K": 57, "100 K": 55, "200 K": 44, "298 K": 26, "600 K": -70, "1000 K": -254}, "vibrational_entropy_J_per_K_mol_atoms": {"50 K": 1.3, "100 K": 5.6, "200 K": 14.7, "298 K": 22.2, "600 K": 37.7, "1000 K": 50.0}, "isochoric_heat_capacity_J_per_K_mol_atoms": {"50 K": 3.3, "100 K": 9.4, "200 K": 16.9, "298 K": 20.3, "600 K": 23.6, "1000 K": 24.4}, "isochoric_specific_heat_at_298_K_J_per_g_K": 0.737, "mean_on_site_force_constant_N_per_m": {"Ni": 225, "Ti": 492, "F": 141}, "rms_displacement_along_one_axis_at_298_K_Å": {"Ni": 0.081, "Ti": 0.076, "F": 0.112}, "rms_displacement_along_one_axis_at_0_K_Å": {"Ni": 0.041, "Ti": 0.039, "F": 0.064}, "rms_displacement_by_axis_at_298_K_Å": {"Ni": {"c": 0.078, "perpendicular to c": 0.082}, "Ti": {"c": 0.073, "perpendicular to c": 0.078}, "F": {"c": 0.113, "perpendicular to c": 0.111}}}, "structure": {"cell": {"a": 5.098, "c": 13.456}, "sites": [["Ni", "3a", 0, 0, 0], ["Ti", "3b", 0, 0, 0.5], ["F", "18f", 0.0115, 0.3948, 0.2472]], "relaxed_in": "r²SCAN+U (U = 2.4 eV on Ni and 1.4 eV on Ti)", "starting_structure": "a calculated one, made by putting other elements into a structure from the Materials Project or the Crystallography Open Database and relaxing it with the learned potential PET-OMat"}, "ground_state": {"method": "r²SCAN+U", "program": "dft", "energy_above_hull_meV_per_atom": 0, "magnetic_order": "antiferromagnetic"}, "notes_on_the_results": {"notes": ["The zone's boundary is listed only where a wave doubles the cell. The softest mode there has 44% of its kinetic energy on F, 33% on Ni and 22% on Ti.", "The forces are those of its calculated antiferromagnetic order at 0 K."]}, "run_times": {"this_property": ["r²SCAN+U single point, 124 runs (spin-polarised): from 12 s (16 atoms, 96 k-points) to 66 s (32 atoms, 48 k-points) on 16 vCPUs, summing to 78 min.", "PBEsol+U single point (16 atoms, 60 k-points, spin-polarised): 17 s on 4 vCPUs (AMD EPYC).", "PBEsol+U single point (16 atoms, 196 k-points, spin-polarised): 19 s on 16 vCPUs (AMD EPYC).", "PBEsol+U relaxation (16 atoms, 60 k-points, spin-polarised, 8 steps): 19 s on 16 vCPUs (AMD EPYC).", "PBEsol+U single point with band energies, 2 runs (16 atoms, 196 k-points, spin-polarised): 18 s (bands at 58 k-points) and 29 s (bands at 133 k-points) on 16 vCPUs (AMD EPYC).", "PBEsol+U DFPT permittivity and Born charges with their ground state (16 atoms, 60 k-points, further k-points of its own for the field's response, spin-polarised): 50 s on 16 vCPUs (AMD EPYC).", "phonopy, phonon spectrum and thermal properties from given force constants (8 atoms): 3 s on 4 vCPUs (AMD EPYC).", "phonopy, phonon density of states from given force constants (8 atoms): 2 s on 4 vCPUs (AMD EPYC).", "phonopy, phonon dispersion from given force constants (8 atoms): 1 s on 4 vCPUs (AMD EPYC).", "Together these used 21 vCPU-hours."]}}